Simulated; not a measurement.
{"formula": "NiPd4In5", "space_group": "P4/mmm", "property": "Bader charges", "method": {"name": "r²SCAN, with Bader's analysis of the density", "program": "our DFT code", "known_error": "In our tests on over 100 crystals, our DFT code's and VASP's mean charges of an element differed by 0.01 e in the median, and by about 0.3 e at most, in perchlorates, where our DFT code's match a calculation with all the electrons."}, "notes": ["Sites are numbered by element in the order of the structure's list, and are given only where an element's atoms differ by 0.05 e or more.", "A Bader charge is not an oxidation state: in a salt it's usually smaller, and in an alloy it also counts how the atoms share the space.", "Our own script averages the atoms' charges, and gives any maximum of the density on a bond between two like atoms of a non-metal or metalloid to those atoms.", "Electrons between the atoms, as in an electride, count as an atom's unless the density has a maximum there."], "structure": {"cell": {"a": 3.224, "c": 16.337}, "sites": [["Ni", "1a", 0, 0, 0], ["Pd", "2g", 0, 0, 0.1934], ["Pd", "2g", 0, 0, 0.3977], ["In", "1d", 0.5, 0.5, 0.5], ["In", "2h", 0.5, 0.5, 0.0919], ["In", "2h", 0.5, 0.5, 0.2958]], "relaxed_in": "r²SCAN", "starting_structure": "a calculated one from the Alexandria database"}, "values": {"mean_charges_e": {"Ni": -0.34, "Pd": -0.62, "In": 0.56}, "charges_of_unlike_sites_e": {"In1": 0.62, "In2": 0.48, "In3": 0.62}, "mean_basin_volumes_Å3": {"Ni": 14.2, "Pd": 18.4, "In": 16.4}}, "ground_state": {"method": "r²SCAN", "program": "our DFT code", "energy_above_hull_meV_per_atom": 35, "magnetic_order": "none"}, "run_times": {"this_property": ["Our DFT code, r²SCAN single point with Bader charges (10 atoms, 484 k-points): 37 s on 4 vCPUs (Intel Xeon)."]}}